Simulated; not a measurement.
{"formula": "Cs2LiYF6", "space_group": "Fm-3m", "property": "orbital make-up of the electronic states", "method": {"name": "r²SCAN, with Löwdin's projections of the states", "program": "our DFT code", "known_error": "In our tests on 61 crystals, our DFT code and VASP agreed within 0.05 eV on a centre and 1 point on a share nine times in ten, but another choice of orbitals often changes a share by 10 to 60% of itself, and typically moves a centre by 0.1 eV, or by 0.3 for an early metal's d and 0.7 for a metal's p."}, "notes": ["Our DFT code projects the states on free atoms' orbitals, made orthogonal by Löwdin's method, and our own script averages over energy, so counts and shares are approximate.", "A shell's centre is the mean energy of the middle 80% of its filled states, over all its element's atoms, and its marks are the means around their 10% and 90% points. Its count includes its share of the bonds, so a formally empty shell has one too.", "What a shell has below the lowest energy that is counted, as in the 2s bands of N, O and F, is left out, so its count can be short.", "Energies are from the valence-band top, and states are counted down to −12 eV, or −17 for Cs 5p. A shell may have gaps between its marks, so its centre is a mean and needn't be a level. Weight in a distant band can pull a mark far out, and the centre too.", "The shares of the highest filled and the lowest empty state are means over any states that are degenerate with them. Those within 0.3 eV can differ, since a flatter band nearby can outweigh that state.", "The rest of the states lies in shells that aren't named, such as most elements' outer s, or in no orbital, as between the atoms. At the lowest empty state it is so large that the named shells are a poor description. Most metals' empty p shells aren't projected on, so their neighbours' counts and shares take in part of that weight.", "The empty d shell of Cs isn't projected on, so the other atoms' shares take in part of that weight.", "The d shell of Y is wide enough to take in part of the neighbours' states, so its weight in the filled states can be too high.", "These states are calculated without spin–orbit coupling, which would split Cs 5p.", "The remaining notes are on the crystal's structure and ground state.", "The gap of a halide in r²SCAN is typically 25 to 35% too narrow, by our tests."], "values": {"filled_shells": {"Cs 5p": {"electrons_per_atom": 5.9, "centre_eV": -4.02, "lower_mark_eV": -4.4, "upper_mark_eV": -2.2}, "Y 4d": {"electrons_per_atom": 1.0, "centre_eV": -1.52, "lower_mark_eV": -4.2, "upper_mark_eV": -0.6}, "F 2p": {"electrons_per_atom": 5.7, "centre_eV": -0.66, "lower_mark_eV": -1.7, "upper_mark_eV": -0.1}}, "shares_within_0.3_eV_of_the_valence_band_top_percent": {"F 2p": 95, "the rest": 5}, "shares_within_0.3_eV_of_the_conduction_band_bottom_percent": {"Y 4d": 74, "F 2p": 9, "the rest": 17}, "shares_of_the_highest_filled_state_percent": {"F 2p": 93, "the rest": 7}, "shares_of_the_lowest_empty_state_percent": {"the rest": 100}}, "structure": {"cell": {"a": 8.8}, "sites": [["Cs", "8c", 0.25, 0.25, 0.25], ["Li", "4a", 0, 0, 0], ["Y", "4b", 0.5, 0.5, 0.5], ["F", "24e", 0.2514, 0, 0]], "relaxed_in": "r²SCAN", "starting_structure": "a calculated one from the Materials Project"}, "ground_state": {"method": "r²SCAN", "program": "our DFT code", "energy_above_hull_meV_per_atom": 31, "magnetic_order": "none"}, "notes_on_the_results": {"notes": ["The highest energy at which Cs 5p holds most of the states is −3.57 eV, and the next band begins 1.55 eV above that."]}, "run_times": {"this_property": ["Our DFT code, r²SCAN single point with density of states (10 atoms, 5×5×5 k-mesh, 11×11×11 k-mesh for the density of states): 5 s on 16 vCPUs (Intel Xeon)."]}}